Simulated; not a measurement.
{"formula": "SrLaSe2", "space_group": "R-3m", "property": "electric field gradients and quadrupole couplings", "method": {"name": "r²SCAN+rVV10", "program": "dft", "known_error": "In our tests on 74 crystals, 83 quadrupole couplings of various elements lay typically 10% from the measured ones, and within 25% four times in five, though small ones can be far off."}, "notes": ["The gradients are for atoms at rest. Vzz is the tensor's principal value of largest size. A coupling is the size of eQVzz/h, for the isotope's tabulated quadrupole moment Q (Stone, IAEA, INDC(NDS)-0833, 2021)."], "caution": "Some of these results are doubtful; see the notes after them.", "structure": {"cell": {"a": 4.317, "c": 21.56}, "sites": [["Sr", "3a", 0, 0, 0], ["La", "3b", 0, 0, 0.5], ["Se", "6c", 0, 0, 0.2491]], "relaxed_in": "r²SCAN+rVV10", "starting_structure": "a calculated one from the Alexandria database"}, "values": {"sites": {"Sr": {"Vzz_1e21_V_per_m2": -0.51, "asymmetry": 0.0, "isotope": "87Sr", "quadrupole_coupling_size_MHz": 3.78, "highest_NQR_line_MHz": 0.629}, "La": {"Vzz_1e21_V_per_m2": -0.28, "asymmetry": 0.0, "Vzz_axis": "along c", "isotope": "139La", "quadrupole_coupling_size_MHz": 1.38, "highest_NQR_line_MHz": 0.295}, "Se": {"Vzz_1e21_V_per_m2": 0.15, "asymmetry": 0.0}}}, "ground_state": {"method": "r²SCAN+rVV10", "program": "dft", "energy_above_hull_meV_per_atom": 48, "magnetic_order": "none"}, "notes_on_the_results": {"notes": ["At Sr and Se, a coarser mesh of k-points may change the gradient by up to a quarter, or by 0.04 × 10²¹ V/m² where it is small."]}, "run_times": {"this_property": ["r²SCAN+rVV10 single point with electric field gradients, 2 runs (4 atoms): 7 s (4,000 k-points) and 22 s (8,788 k-points) on 16 vCPUs."]}}